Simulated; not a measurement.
{"formula": "AgCuZnSiTe4", "space_group": "I-4", "property": "lattice thermal conductivity", "of": {"temperature_K": 600}, "method": {"name": "the phonons' Boltzmann equation with three-phonon, four-phonon and isotope scattering, and wave-like tunnelling between branches, on forces from r²SCAN+rVV10", "program": "The DFT code, phono3py 4.13 and FourPhonon 1.3, with our own scripts for the force constants", "known_error": "In our tests near 300 K, some in PBEsol, crystals that were too anharmonic for this method or had imaginary modes came out at 0.3 to 4 times the measured value."}, "notes": ["Ag and Cu are ordered here on sites with like surroundings, over which a real sample may mix them at random. The conductivity is the ordered model's. Scattering by disorder is left out, so the disordered alloy's may be several times lower, above all where it mixes unlike masses.", "Wavevectors q are in the reciprocal axes of the conventional cell.", "The values leave out spin–orbit coupling.", "The remaining notes are on the crystal's structure and ground state.", "The ground state's two gaps alone don't show whether spin–orbit coupling has inverted the bands.", "r²SCAN+rVV10 puts Cu's and Ag's filled d levels too high, so such a compound's gap is typically 0.6 to 1.1 eV too narrow, and can close.", "With spin–orbit coupling a gap in r²SCAN+rVV10 is usually too narrow, unless the bands are inverted, so it needn't be nearer the real one than the gap without."], "caution": "Some of these results are doubtful; see the notes after them.", "values": {"conductivity_W_per_m_K": null}, "structure": {"cell": {"a": 6.038, "c": 12.176}, "sites": [["Ag", "2a", 0, 0, 0], ["Cu", "2b", 0, 0, 0.5], ["Zn", "2c", 0, 0.5, 0.25], ["Si", "2d", 0, 0.5, 0.75], ["Te", "8g", 0.228, 0.2461, 0.6266]], "relaxed_in": "r²SCAN+rVV10", "starting_structure": "a calculated one from the Open Quantum Materials Database"}, "ground_state": {"method": "r²SCAN+rVV10", "program": "dft", "energy_above_hull_meV_per_atom": 28, "magnetic_order": "none"}, "notes_on_the_results": {"notes": ["The conductivity isn't settled, since in displacements as large as thermal motion's at 600 K the cubic forces are 31.2% of the harmonic ones, and we trust force constants of the lattice at rest only up to 30%. Its phonons' widths are on average 5.2% of their frequencies. The fitted force constants give no imaginary phonon.", "The solution itself came to 1.25 W/(m K), as a mean over directions. That and the figures below may be far off, and count as no values. In our tests, crystals that were too anharmonic mostly came out at 0.4 to 0.9 times their measured conductivities, but CuI at 4 times. The force constants were fitted to the forces in 178 randomly displaced supercells, with Born charges found by perturbation theory with r²SCAN.", "By direction, the solution came to 1.34 W/(m K) in the plane of a and b, and 1.08 along c.", "The heat capacity is 1.47 MJ/(m³ K). In displacements as large as classical thermal motion's, the cubic forces are 31% of the harmonic ones. The strongest bonds set that figure, which says little of a loosely held atom. Over all the modes, most of which carry little heat, the phonons' widths are on average 5.2% of their frequencies, and would be 2.7% without four-phonon scattering. Four-phonon collisions make 28% of the scattering of those that carry the heat.", "Half of the heat is carried by phonons below 28 cm⁻¹, and nine tenths below 85, in a spectrum that reaches 350 and whose widest gap runs from 187 to 320. Half is carried by free paths of over 30 nm, in modes that hold 0.66% of the heat capacity. Half is carried by phonons that are faster than 1.7 km/s, and half by those that live longer than 15 ps. These medians follow whichever modes still carry the heat, so more scattering can raise them.", "By frequency, 33% of the heat is carried below 20 cm⁻¹, and from there, in steps of 10 cm⁻¹, the shares are 25, 11, 5, 7, 5, 3, 3 and 3%, with 5% above 100. By branch, counted from the lowest at each wavevector, the first 6 carry 25, 26, 20, 3, 4 and 5%, and the other 18 together 17%.", "These are the 8 modes with the largest shares of the heat on this mesh of 1,210 wavevectors, each with its number of equivalent wavevectors, its frequency, speed and lifetime, and their joint share: branch 3 at q = (1/11, 0, 0), ×4, 18 cm⁻¹, 3.5 km/s, 46 ps, 5.5%; branch 3 at q = (1/11, 0, 1/5), ×8, 28 cm⁻¹, 3.5 km/s, 19 ps, 4.2%; branch 2 at q = (1/11, 0, 0), ×4, 11 cm⁻¹, 2.1 km/s, 89 ps, 3.9%; branch 3 at q = (0, 0, 1/5), ×2, 19 cm⁻¹, 3.5 km/s, 53 ps, 3.5%; branch 1 at q = (1/11, 0, 0), ×4, 10 cm⁻¹, 2.0 km/s, 64 ps, 2.4%; branch 2 at q = (1/11, 0, 1/5), ×8, 16 cm⁻¹, 2.0 km/s, 31 ps, 2.3%; branch 1 at q = (1/11, 0, 1/5), ×8, 11 cm⁻¹, 1.5 km/s, 57 ps, 2.2%; branch 3 at q = (1/11, 1/11, 0), ×4, 26 cm⁻¹, 3.5 km/s, 18 ps, 1.9%. The modes nearest Γ also stand for the longer waves that the mesh misses, so their shares, and those of the lowest frequencies, depend on the mesh. The four-phonon rates are sampled at random, so the lifetime and share of a mode that is scattered mostly that way can be far off.", "It would be 41% higher without four-phonon scattering, 1% higher with one isotope of each element, and 1% lower by relaxation times, which treat every collision as resisting the flow. Tunnelling between modes gives 10% of it, or 0.12 W/(m K), which is left out of the shares of the heat above. Our own correction for the longest sound waves, which phono3py's mesh samples poorly, gives 13% of the conductivity. In grains of 100 nm, whose walls scatter every phonon, it is 0.91 W/(m K), or 73% as much. Of the heat in those grains, tunnelling aside, half is carried below 35 cm⁻¹ and nine tenths below 92, and the lowest three branches carry 60%. With the bulk crystal's tunnelling, the conductivity within such a grain is 1.00 W/(m K) along a, 1.00 along b and 0.73 along c. Tunnelling isn't calculated again for the mean values without four-phonon scattering, with one isotope of each element and in grains, but is held at 0.12 W/(m K).", "By the fitted force constants, the lowest optical mode at Γ is 42 cm⁻¹, moving the atoms mostly perpendicular to c, with 51% of its kinetic energy on Te, 27% on Ag and 17% on Zn; and the lowest mode of the waves that double the cell, at q = (1/2, 1/2, 0), is 30 cm⁻¹, moving the atoms mostly perpendicular to c, with 50% of its kinetic energy on Te, 39% on Ag and 11% on Cu. Under 40 cm⁻¹ the fit can be off by tens of cm⁻¹, and can hide a weak instability.", "At 600 K its phonons are strongly damped. Heat then also shifts their frequencies, which is left out, and can change the value by a third or more.", "A separate calculation of its harmonic spectrum, by frozen waves, found no imaginary mode at its own wavevectors."]}, "run_times": {"this_property": ["Drawing of randomly displaced supercells: 2 s on 4 vCPUs (Intel Xeon).", "r²SCAN+rVV10 single point, 104 runs: from 24 s (32 atoms, 16 k-points) to 4.7 min (40 atoms, 32 k-points) on 4 vCPUs, summing to 2.6 h.", "r²SCAN+rVV10 single point, 25 runs: from 3 s (32 atoms, 3×3×3 k-mesh) to 5 s (40 atoms, 60 k-points) on one H100 GPU, summing to 94 s.", "r²SCAN+rVV10 single point, 53 runs: from 11 s (32 atoms, 18 k-points) to 1.7 min (32 atoms, 32 k-points) on 16 vCPUs, summing to 22 min.", "r²SCAN DFPT permittivity and Born charges with their ground state (8 atoms, 200 k-points, further k-points of its own for the field's response): 10 min on 16 vCPUs (Intel Xeon).", "phono3py and FourPhonon, phonon Boltzmann transport with three-phonon scattering and randomly sampled four-phonon processes, after a fit of force constants to given forces (8 atoms, 1,210 three-phonon q-points): 3.3 min on 16 vCPUs (AMD EPYC).", "Together these used 20 vCPU-hours and 94 s of an H100."]}}